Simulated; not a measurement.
{"formula": "ScRuRhAl", "space_group": "F-43m", "property": "optical response and colour of a metal", "method": {"name": "r²SCAN", "program": "dft", "known_error": "In our tests on 21 metals, its reflectance near 633 nm missed the measured one by 4 percentage points in the median, but by 19 to 28 in copper, TiN and AuAl₂, and in an earlier test by 38 in VN."}, "notes": ["The spectrum is that of independent particles, without local fields or spin–orbit coupling. The free electrons' damping isn't calculated, but taken as 0.1 eV. The transitions between bands are smeared by 0.1 eV, and their lifetimes, which would smooth peaks and dips, are left out.", "A reflectance is a flat surface's at normal incidence, and the colour is that of its mirror reflection in daylight. They and ε are means over polarisations. The film is free-standing and has that mean ε, and the sunlight is AM1.5G. The sphere is far smaller than the wavelength, and a value for a range is a mean over photon energy. The dip is the lowest clear local minimum from 390 to 750 nm, and its place is only rough.", "The lowest plasmon is taken as the first energy at which ε₁ rises through zero with an ε₂ under 2, or under 5 if that zero is sharp. The strongest peak of energy loss can lie far higher. Over 8 eV ε₁ often grazes zero, so the plasmon can be many eV wide, and another zero could have counted. Its energy hasn't been tested against measurement."], "structure": {"cell": {"a": 6.182}, "sites": [["Sc", "4a", 0, 0, 0], ["Ru", "4c", 0.25, 0.25, 0.25], ["Rh", "4d", 0.75, 0.75, 0.75], ["Al", "4b", 0.5, 0.5, 0.5]], "relaxed_in": "r²SCAN", "starting_structure": "a calculated one from the Open Quantum Materials Database"}, "values": {"unscreened_plasma_energy_of_free_electrons_eV": 5.49, "lowest_plasmon_eV": 15.61, "interband_onset_eV": null, "reflectance_percent": {"450 nm": 38, "550 nm": 47, "633 nm": 51, "650 nm": 51}, "permittivity_at_633_nm": {"ε1": -0.13, "ε2": 17}, "dip_in_reflectance": {"wavelength_nm": 490, "reflectance_percent": 32}, "interband_ε2": {"0.5 eV": 33, "0.75 eV": 23, "1 eV": 16, "1.25 eV": 8.7, "1.5 eV": 12, "2 eV": 16, "3 eV": 11, "5 eV": 15}, "plasmonic_quality_−ε1/ε2_at_633_nm": 0.01, "colour_CIELAB": {"L*": 73, "a*": 5, "b*": 11, "C*": 12}, "sunlight_absorbed_by_an_opaque_piece_percent": 46, "daylight_through_a_10_nm_film_percent": 35, "absorption_of_a_small_sphere_in_water_um2_per_um3": {"400 to 700 nm": 16, "700 to 1350 nm": 8.1}, "mean_interband_ε2_from_800_to_2500_nm": 17}, "ground_state": {"method": "r²SCAN", "program": "dft", "energy_above_hull_meV_per_atom": 26, "magnetic_order": "none"}, "notes_on_the_results": {"notes": ["The mean ε₁ first rises through zero at 1.39 eV, but with an ε₂ of 9.7 that is too damped to count as a plasmon. The lowest zero that is sharp, or has little loss, is the plasmon at 15.61 eV.", "Up to 8 eV, the mean ε₂ of the transitions between bands has local peaks of 18 at 1.8 eV and 19 at 4.6 eV. It is already over 1 at 0.3 eV, the lowest energy that is looked at, so no onset is given. A clear window, in which it stays under 1 just above the plasmon, is looked for only where the plasmon lies under 5 eV.", "Between 0.5 and 5 eV, a small sphere of it in water absorbs with its most prominent peak at 2.36 eV, where its cross-section for each volume is 23 μm² per μm³ and ε is 0.39 + 9.3i. By 5 eV that cross-section has risen further, to 35. The sphere's plasmon needs ε₁ near −3.5 and a small ε₂."]}, "run_times": {"this_property": ["r²SCAN single point with independent-particle optics (4 atoms, 1,024 k-points, 58 bands, k·p interpolation between the k-points): 22 s on 4 vCPUs (AMD EPYC)."]}}